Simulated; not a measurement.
{"formula": "Ca2MgSbN", "space_group": "P4/mmm", "property": "plasma frequency and Fermi velocity", "method": {"name": "r²SCAN", "program": "The DFT code and BoltzTraP2 26.3.1", "known_error": "In our tests on 28 metals, its plasma frequencies missed the measured ones by 13% in the median and were mostly too high, most of all in the magnets Fe and FeSn, at 1.7 and 2.6 times the measured."}, "caution": "Some of these results are doubtful; see the notes after them.", "structure": {"cell": {"a": 4.897, "c": 4.31}, "sites": [["Ca", "2e", 0, 0.5, 0.5], ["Mg", "1a", 0, 0, 0], ["Sb", "1c", 0.5, 0.5, 0], ["N", "1b", 0, 0, 0.5]], "relaxed_in": "r²SCAN", "starting_structure": "a calculated one from the Alexandria database"}, "values": {"plasma_frequency_eV": null, "rms_fermi_velocity_1e5_m_per_s": null, "resistivity_times_mean_free_path_1e-16_ohm_m2": null}, "ground_state": {"method": "r²SCAN", "program": "dft", "energy_above_hull_meV_per_atom": 34, "magnetic_order": "none"}, "notes_on_the_results": {"notes": ["The sums over the Fermi surface are at 300 K, without spin–orbit coupling. The plasma frequency is Drude's, unscreened. All electrons are taken to have one mean free path λ, which isn't calculated. Correlations that make electrons heavier are left out. The figures below failed a check, so they are only a guide, and aren't given as values.", "The plasma frequency is 0.25 eV in the ab plane and 0.39 along c, with a root mean square of 0.30. The root-mean-square velocity is 3.54 × 10⁵ m/s. On their own k-mesh, these sums have 0.006 states per eV and atom at the Fermi level.", "The resistivity times λ is 2900 × 10⁻¹⁶ Ω m² in the ab plane and 1400 along c, with a harmonic mean of 2100. A product of over 999 isn't given as a value, since it is only rough, and the k-mesh's noise can make it far too low.", "With under 0.02 states per eV and atom at the Fermi level the sums are unsure, since the k-meshes may miss or misjudge such small pockets of carriers. The valence and conduction bands overlap by next to nothing, if at all, so the number of carriers depends strongly on the temperature.", "These figures aren't quite converged: between the two densest k-meshes that were used, the lowest, the middle and the highest plasma frequency differ by 0.01, 0.01 and 0.02 eV, and their root mean square by 4%.", "These figures fail our check of the slopes at some points, where the interpolated ones are about 7% too shallow.", "The remaining notes are on the crystal's structure and ground state.", "The ground state's bands, in r²SCAN, touch or overlap only slightly, and that functional can close a real gap."]}, "run_times": {"this_property": ["r²SCAN single point with band energies, 8 runs (5 atoms, 250 k-points): from 9 s (bands at 320 k-points) to 26 s (bands at 448 k-points) on 4 vCPUs (AMD EPYC), summing to 1.9 min.", "r²SCAN single point with band energies, 5 runs (5 atoms, 250 k-points): from 12 s (bands at 1,210 k-points) to 21 s (bands at 3,255 k-points) on 16 vCPUs (AMD EPYC), summing to 79 s.", "BoltzTraP2, band interpolation and Boltzmann transport, 4 runs (5 atoms, 4 bands): from 3 s (80 irreducible k-points) to 13 s (1,210 irreducible k-points) on 4 vCPUs (AMD EPYC), summing to 23 s.", "BoltzTraP2, band interpolation and Boltzmann transport, 2 runs (5 atoms, 4 bands): 58 s (3,255 irreducible k-points) and 7.1 min (8,800 irreducible k-points) on 32 vCPUs (Intel Xeon).", "Together these used 4.8 vCPU-hours."]}}